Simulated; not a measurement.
{"formula": "Y2PdZn3Al4", "space_group": "P-4m2", "property": "electric field gradients and quadrupole couplings", "method": {"name": "r²SCAN", "program": "our DFT code", "known_error": "In our tests on 74 crystals, 83 quadrupole couplings of various elements lay typically 10% from the measured ones, and within 25% four times in five, though small ones can be far off."}, "notes": ["The gradients are for atoms at rest. Vzz is the tensor's principal value of largest size. A coupling is the size of eQVzz/h, for the isotope's tabulated quadrupole moment Q (Stone, IAEA, INDC(NDS)-0833, 2021). A site's number counts its element's sites in the structure's order.", "The gradient at Pd is what is left of large parts that cancel. In our repeats of gradients over 0.3 × 10²¹ V/m² that passed our other checks, our DFT code's and VASP's sizes differed by over a quarter at 3 of 36 sites of Pd and 12 of 55 of Pt."], "caution": "Some of these results are doubtful; see the notes after them.", "structure": {"cell": {"a": 4.137, "c": 10.667}, "sites": [["Y", "2g", 0, 0.5, 0.2495], ["Pd", "1a", 0, 0, 0], ["Zn", "1b", 0.5, 0.5, 0], ["Zn", "2g", 0, 0.5, 0.6412], ["Al", "1c", 0.5, 0.5, 0.5], ["Al", "1d", 0, 0, 0.5], ["Al", "2g", 0, 0.5, 0.8698]], "relaxed_in": "r²SCAN", "starting_structure": "a calculated one from the Alexandria database"}, "values": {"sites": {"Y": {"Vzz_1e21_V_per_m2": 3.09, "asymmetry": 0.37}, "Pd": {"Vzz_1e21_V_per_m2": -4.13, "asymmetry": 0.0, "isotope": "105Pd", "quadrupole_coupling_size_MHz": 65.9, "highest_NQR_line_MHz": 19.8}, "Zn1": {"Vzz_1e21_V_per_m2": -1.16, "asymmetry": 0.0, "isotope": "67Zn", "quadrupole_coupling_size_MHz": 3.41, "highest_NQR_line_MHz": 1.02}, "Zn2": {"Vzz_1e21_V_per_m2": 0.38, "asymmetry": 0.06, "isotope": "67Zn", "quadrupole_coupling_size_MHz": 1.11, "highest_NQR_line_MHz": 0.332}, "Al1": {"Vzz_1e21_V_per_m2": -1.19, "asymmetry": 0.0, "Vzz_axis": "along c", "isotope": "27Al", "quadrupole_coupling_size_MHz": 4.22, "highest_NQR_line_MHz": 1.27}, "Al2": {"Vzz_1e21_V_per_m2": -1.15, "asymmetry": 0.0, "Vzz_axis": "along c", "isotope": "27Al", "quadrupole_coupling_size_MHz": 4.09, "highest_NQR_line_MHz": 1.23}, "Al3": {"Vzz_1e21_V_per_m2": -0.73, "asymmetry": 0.21, "Vzz_axis": "at right angles to c", "isotope": "27Al", "quadrupole_coupling_size_MHz": 2.58, "highest_NQR_line_MHz": 0.768}}}, "ground_state": {"method": "r²SCAN", "program": "our DFT code", "energy_above_hull_meV_per_atom": 48, "magnetic_order": "none"}, "notes_on_the_results": {"notes": ["By Löwdin's projections, Al1's p orbital along the axis of Vzz holds 1.05 electrons, and the two across it 0.84 each on average; Al2's p orbital along the axis of Vzz holds 1.05 electrons, and the two across it 0.84 each on average; Al3's p orbital along the axis of Vzz holds 0.92 electrons, and the two across it 0.95 each on average. These counts move charge from anions to cations, so they compare only between sites with like neighbours, and to about 0.03 electron. In our tests such counts followed large changes of a gradient, but not always those of about 10%.", "At Y, Pd, Zn1 and Zn2, a coarser mesh of k-points may change the gradient by up to a quarter, or by 0.04 × 10²¹ V/m² where it is small."]}, "run_times": {"this_property": ["Our DFT code, r²SCAN single point with electric field gradients (10 atoms, 2,250 k-points): 19 s on 16 vCPUs (AMD EPYC).", "Our DFT code, r²SCAN single point with electric field gradients (10 atoms, 968 k-points): 43 s on 4 vCPUs (AMD EPYC).", "Our DFT code, r²SCAN single point (10 atoms, 486 k-points): 31 s on 4 vCPUs (Intel Xeon).", "Together these used 10 vCPU-minutes."]}}